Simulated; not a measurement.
{"formula": "Sc3P2Te", "space_group": "P6_3/mmc", "property": "phonon-limited electrical resistivity", "method": {"name": "Harmonic phonons and their coupling to the electrons by linear response in r²SCAN, without spin–orbit coupling, and then the Boltzmann equation, whose result our own script scales to the converged plasma energy", "program": "dft", "known_error": "In our tests it gave 0.35 to 1.6 times the measured resistivities of 37 compounds, and typically 0.85 times."}, "notes": ["The mesh of phonons stands for a supercell 12 Å wide. The electrons' smearing of 0.4 eV, with which the phonons were calculated, can hide a weak charge-density wave. For the sums over the Fermi surface, the phonons and their coupling were interpolated onto a much denser mesh.", "The resistivity that is given without an axis is the inverse of the conductivity's mean over directions, the mean free path is a mean too, and the plasma energy a root mean square.", "In our tests on 20 superconductors, λ in r²SCAN was typically 1.5 times the value inferred from experiment."], "caution": "Some of these results are doubtful; see the notes after them.", "structure": {"cell": {"a": 3.865, "c": 19.256}, "sites": [["Sc", "2a", 0, 0, 0], ["Sc", "4f", "1/3", "2/3", 0.1481], ["P", "4f", "1/3", "2/3", 0.5783], ["Te", "2b", 0, 0, 0.25]], "relaxed_in": "r²SCAN", "starting_structure": "a calculated one from the Alexandria database"}, "values": {"resistivity_300K_microohm_cm": 19, "resistivity_by_axis_300K_microohm_cm": {"a": 12, "c": 650}, "resistivity_rise_300K_percent_per_K": 0.4, "resistivity_77K_microohm_cm": 1.7, "resistivity_of_8nm_wire_along_best_of_three_axes_300K_microohm_cm": 27, "current_weighted_mean_free_path_300K_nm": 15, "drude_lifetime_300K_fs": 29, "electronic_thermal_conductivity_by_wiedemann_franz_300K_W_per_m_K": 39, "plasma_energy_eV": 3.0, "plasma_energy_by_axis_eV": {"a": 3.7, "c": 0.46}, "root_mean_square_fermi_speed_1e6_m_per_s": 0.52, "states_of_both_spins_at_fermi_level_per_eV_per_atom": 0.27, "electron_phonon_coupling_lambda": 0.13, "transport_electron_phonon_coupling": 0.16, "phonon_energy_below_which_half_of_the_transport_coupling_lies_meV": 26, "phonon_energy_below_which_half_of_the_resistivity_at_77K_lies_meV": 22}, "ground_state": {"method": "r²SCAN", "program": "dft", "energy_above_hull_meV_per_atom": 0, "magnetic_order": "none"}, "notes_on_the_results": {"notes": ["In μΩ cm, the resistivity is 1207 times the transport coupling, λ_tr, over the square of the plasma energy in eV, times 0.90 for how fully 300 K excites the phonons, and times 0.98 for the rest: the current favours the states that scatter least, and the bands change within kT of the Fermi level. The rise with temperature and the value at 77 K are by Ziman's formula, which at 77 K lay 10 to 80% above the full Boltzmann equation in our tests.", "The wire is a square one along a, the best of three directions at right angles, whose walls scatter every electron diffusely. Wires in other directions may differ: in our two tests on cubic metals, they gave up to 7% more in NiAl, and about twice as much in ReO₃.", "The mean free path isn't scaled to the converged plasma energy, and its convergence with the mesh for the Fermi surface wasn't checked. With an eighth of the points on the mesh for the Fermi surface, the resistivity comes out 2% lower, and the wire's differs by 1%. The full mesh's density of states is within 3% of the converged one. The phonons' own mesh wasn't refined. The phonons were calculated directly at none of the wavevectors that would double the primitive cell, so an instability there could be missed."]}, "run_times": {"this_property": ["r²SCAN single point, 2 runs (12 atoms): 14 s (72 k-points) and 26 s (507 k-points) on 4 vCPUs (Intel Xeon).", "r²SCAN relaxation (12 atoms, 200 k-points, 2 steps): 9 s on 16 vCPUs (Intel Xeon).", "r²SCAN DFPT electron–phonon coupling with its ground state, Boltzmann resistivity and Eliashberg equations (12 atoms, 243 k-points, 9-point q-mesh, 4,608-point fine k- and q-mesh): 43 min on 60 vCPUs (Intel Xeon).", "Together these used 43 vCPU-hours."]}}